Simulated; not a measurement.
{"formula": "YbO2", "space_group": "C2/m", "property": "magnetic ground state among collinear orders", "method": {"name": "r²SCAN", "program": "dft", "known_error": "On compounds of Ce, Yb and the actinides in our tests, it told rightly whether a magnet has a net moment or is an antiferromagnet in 29 of 41, and gave moments to 30 of 43 that have no magnetic order. Its competing phases and elements may have used any of our builds. Put on one zero, their energies agreed within 0.13 meV per atom in nine of ten, but about one magnetic run in fifty ended in another state."}, "notes": ["The moments are spins alone, and a site's is that within a sphere whose radius is about 0.4 of its atom's shortest bond.", "A label such as O1 counts that element's sites, in the structure's order.", "The values with spin–orbit coupling rest on a further run, with no atom moved and the spins started along c. All the others leave it out.", "r²SCAN binds trivalent Yb too weakly, by about 0.6 eV for each Yb atom beyond its usual error, and divalent YbCl₂ by 0.4, in our tests against measurement. It also puts Yb's filled 4f levels too high, which narrows the gap of a compound of divalent Yb or closes it.", "Beside the open 4f shell of trivalent Ce, Eu or Yb, the gap in r²SCAN usually opens at the 4f levels, and was 4 to 8 times too narrow in our tests on five oxides.", "With spin–orbit coupling a gap in r²SCAN is usually too narrow, so it needn't be nearer the real one than the gap without."], "caution": "Some of these results are doubtful; see the notes after them.", "values": {"magnetic_order": "antiferromagnetic", "kind_of_order_is_decided_in_this_method": true, "net_moment_μB_per_formula_unit": 0.0, "site_moments_μB": {"Yb": [0.91, -0.91], "O1": [0.04, -0.04]}, "with_spin_orbit": {"sizes_of_spin_moments_μB": {"Yb": 0.84}}, "without_it_on_the_same_k_points": {"sizes_of_spin_moments_μB": {"Yb": 0.91}}, "list_of_orders": [{"order": "the ground state's order (spins opposed in none of the Yb–Yb pairs at 3.51 Å, none at 3.75 Å, all at 3.80 Å and all at 4.77 Å)", "energy_meV_per_magnetic_atom": -3.0}, {"order": "spins opposed in all of the Yb–Yb pairs at 3.51 Å, none at 3.75 Å, all at 3.80 Å and all at 4.77 Å", "energy_meV_per_magnetic_atom": -1.5}, {"order": "spins opposed in 1/3 of the Yb–Yb pairs at 3.51 Å, all at 3.75 Å, half at 3.80 Å and all at 4.77 Å", "energy_meV_per_magnetic_atom": -1.2}, {"order": "spins opposed in 2/3 of the Yb–Yb pairs at 3.51 Å, all at 3.75 Å, half at 3.80 Å and all at 4.77 Å", "energy_meV_per_magnetic_atom": -0.8}, {"order": "parallel spins", "energy_meV_per_magnetic_atom": 0}]}, "structure": {"cell": {"a": 6.429, "b": 3.75, "c": 6.128, "beta": 97.87}, "sites": [["Yb", "4i", 0.1964, 0, 0.2285], ["O", "4i", 0.1483, 0, 0.8562], ["O", "4i", 0.4135, 0, 0.5678]], "relaxed_in": "r²SCAN", "starting_structure": "a guess, made by putting other elements into another crystal's structure, and relaxing or resizing it with learned potentials"}, "ground_state": {"method": "r²SCAN", "program": "dft", "energy_above_hull_meV_per_atom": 21}, "notes_on_the_results": {"notes": ["By their coarse meshes of k-points, the list's energies can be several meV off.", "Learned potentials relaxed some other structures of this formula and put them higher, and DFT didn't calculate them, so one may still be lower.", "Spins are parallel out to 3.75 Å, and opposed in all of the Yb–Yb pairs at 3.80 Å and in all at 4.44 Å. The spins form (001) layers 2.8 to 3.3 Å apart, two up and two down. The pairs that O bridges at over 140° are Yb–O–Yb at 4.77 Å (146°), all opposed.", "This is the lowest state found from 13 collinear starts. The list's distances and energies, per Yb, are from rougher runs with fewer k-points, on the structure relaxed from parallel spins. With the full k-points, and relaxed only where that promised a gain, this state lies 3.0 meV per Yb below parallel spins. Relaxing this order promised next to no gain, so its structure is the one to which the parallel start relaxed. The list leaves out further states, from 0.0 up."]}}